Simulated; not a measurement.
{"material": "amorphous Hf₅₉Ta₄₁ oxide", "family": "amorphous high-κ oxides", "design": {"base": "Hf", "second": "Ta", "second_percent": 41, "third": null, "third_percent": 0, "fourth": null, "fourth_percent": 0, "nitrogen": 0}, "nominal_atomic_percent": {"Hf": 18.41, "O": 68.8, "Ta": 12.79}, "method": "One cell of this glass, which learned potentials quenched from the melt and DFT then relaxed. One cell's values scatter about the glass's. Springs kept the hot anions from pairing. So fast a quench leaves more disorder than a real glass has, and the composition may really crystallise or unmix. VASP then calculated the cells in r²SCAN+rVV10 at one k-point, without spin. A learned potential proposes how the ions follow a strain or a field, and directions in which it slides are pinned. That can leave one cell's modulus a fifth too high. The moduli are Voigt's averages, an upper bound. Neighbours are counted within 1.32 times the cation's usual distance to its three nearest anions, and their means are over the cations. The mean bond length averages each kind of bond's median. The formation energy is from the elements' crystals and molecules, with no correction. The electrons' responses are plain r²SCAN's. The spectrum is of independent electrons on a finer mesh, with the empty bands raised by HSE06's shift. Tauc's line is fitted where α is 30,000 to 200,000 per cm, and no gap is given where it ends well below the cells' lowest transitions. The index is at 633 nm, from ε∞ in a finite field, with that spectrum's dispersion.", "check_against_measurements": {"summary": "Against measurements on dense films and bulk glasses of oxides and oxynitrides, this method's mean error, and its root-mean-square error in a change, were: density 1% low and 5% (45 cases); Young's modulus 18% low and 21% (29 cases); index 1% high and 3% (34 cases); dielectric constant κ 3% low and 37% (76 cases); Tauc gap 13% low and 23% (31 cases, and 1 with no value). Over amorphous materials of all sorts, they were 1% high and 2% for 50 bond lengths, and 1% high and 13% for 53 coordination numbers. No formation energy or thermal conductivity was compared.", "properties": {"density": {"bar": "met", "least_change_taken_as_resolved": "12%"}, "Young's modulus": {"bar": "missed, with an error in a change of 21% (23% among films), against a bar of 11% and 64% for predicting no change", "least_change_taken_as_resolved": "26%"}, "refractive index": {"bar": "missed, with an error in a change of 4.1% among films, against a bar of 3.5% and 19% for predicting no change", "least_change_taken_as_resolved": "7%"}, "dielectric constant κ": {"bar": "missed, with an error in a change of 37% (45% among films), against a bar of 15% and 90% for predicting no change", "least_change_taken_as_resolved": "57%"}, "Tauc gap": {"bar": "missed, with an error in a change of 23%, against a bar of 9% and 39% for predicting no change", "least_change_taken_as_resolved": "26%"}, "mean bond length": {"bar": "missed, with an error in a change of 2.7% among films, against a bar of 2% and 22% for predicting no change", "least_change_taken_as_resolved": "4%"}, "mean coordination number": {"bar": "missed, with an error in a change of 13% (15% among films), against a bar of 10% and 69% for predicting no change", "least_change_taken_as_resolved": "17%"}}}, "atoms_in_the_cell": {"Hf": 18, "O": 71, "Ta": 14}, "density_g_per_cm3": 8.55, "youngs_modulus_gpa": 127.982, "mean_coordination": 6.0, "mean_bond_length_angstrom": 2.04, "formation_energy_ev_per_atom": -3.383, "static_dielectric_constant": 17.6, "refractive_index": 2.093, "tauc_gap_ev": 5.02, "bulk_modulus_gpa": 97.511, "shear_modulus_gpa": 49.944, "electronic_dielectric_constant": 4.23, "hse06_gap_between_levels_at_gamma_ev": 4.975, "failures": [], "structure_from_the_learned_potential": {"cubic_cell_side_angstrom": 11.063, "positions_angstrom": {"Hf": [[0.64, 8.925, 5.099], [8.125, 8.484, 0.041], [9.727, 3.221, 3.827], [5.686, 8.756, 2.212], [0.597, 0.327, 2.759], [6.822, 5.111, 2.957], [4.618, 1.709, 9.964], [3.186, 8.243, 7.632], [5.66, 9.468, 9.273], [7.467, 2.621, 1.099], [7.529, 4.668, 6.3], [6.707, 8.547, 6.139], [9.81, 6.389, 5.293], [0.121, 9.215, 8.994], [5.84, 6.125, 0.007], [8.474, 0.828, 9.931], [9.679, 0.184, 6.387], [0.208, 3.138, 6.671]], "O": [[10.068, 10.026, 2.149], [6.588, 1.979, 10.401], [5.013, 10.421, 3.203], [2.025, 1.101, 3.914], [5.435, 0.317, 8.541], [1.782, 11.046, 1.133], [6.092, 6.791, 2.106], [8.291, 9.847, 5.775], [8.033, 0.783, 7.692], [7.442, 10.163, 10.105], [10.495, 10.645, 4.567], [7.006, 2.782, 6.083], [3.89, 3.226, 0.031], [5.303, 5.36, 9.297], [7.564, 9.448, 1.814], [2.7, 4.89, 9.059], [7.986, 5.623, 4.456], [5.01, 2.776, 8.077], [3.723, 8.865, 1.417], [1.682, 10.507, 9.381], [5.264, 7.435, 5.157], [1.026, 5.026, 6.889], [8.68, 1.136, 0.759], [5.043, 9.017, 7.323], [5.962, 0.182, 5.787], [0.964, 8.729, 0.054], [3.803, 6.079, 0.419], [7.869, 3.295, 3.12], [5.976, 8.298, 0.047], [7.779, 0.423, 3.769], [10.806, 9.636, 7.036], [10.665, 2.011, 2.686], [9.544, 7.637, 1.231], [3.541, 6.403, 7.062], [2.941, 6.167, 4.019], [5.299, 4.698, 4.026], [0.392, 3.474, 8.667], [5.674, 5.257, 6.693], [4.55, 1.999, 4.576], [0.914, 4.995, 10.706], [2.662, 1.783, 9.258], [3.549, 4.112, 6.032], [7.895, 5.047, 8.18], [3.721, 8.77, 9.571], [10.286, 10.963, 9.679], [9.518, 8.278, 9.573], [1.408, 7.514, 8.634], [9.708, 8.178, 4.238], [0.698, 6.889, 4.923], [8.033, 6.964, 6.446], [0.943, 6.752, 2.108], [4.354, 10.967, 10.838], [9.048, 2.757, 9.519], [7.122, 8.218, 8.324], [1.177, 9.243, 3.195], [2.107, 4.364, 2.058], [9.202, 3.948, 0.939], [10.947, 1.274, 7.662], [10.407, 5.147, 3.579], [2.278, 9.117, 6.166], [9.976, 1.992, 5.442], [10.04, 5.53, 9.46], [1.211, 3.704, 4.569], [7.714, 6.618, 10.349], [1.999, 2.032, 6.522], [0.336, 2.244, 10.89], [6.507, 4.51, 0.997], [5.946, 1.763, 2.124], [6.974, 8.735, 4.015], [9.622, 4.369, 5.967], [10.268, 6.765, 7.389]], "Ta": [[2.848, 9.838, 0.134], [8.573, 6.771, 8.458], [10.228, 3.797, 10.494], [0.89, 1.307, 9.34], [4.27, 4.598, 7.952], [2.708, 4.634, 0.258], [4.33, 5.838, 5.216], [0.773, 5.64, 8.588], [2.739, 2.501, 4.951], [0.104, 8.393, 1.685], [6.317, 1.36, 7.122], [1.278, 5.459, 3.424], [8.596, 9.75, 3.622], [5.852, 0.867, 3.739]]}}, "structure_relaxed_by_dft": {"cubic_cell_side_angstrom": 11.015, "positions_angstrom": {"Hf": [[0.666, 8.902, 5.078], [8.096, 8.47, 0.026], [9.669, 3.215, 3.809], [5.668, 8.724, 2.206], [0.671, 0.357, 2.732], [6.762, 5.07, 2.945], [4.573, 1.706, 9.884], [3.146, 8.21, 7.605], [5.603, 9.442, 9.248], [7.381, 2.581, 1.124], [7.503, 4.606, 6.269], [6.659, 8.615, 6.088], [9.746, 6.38, 5.262], [0.12, 9.201, 8.958], [5.816, 6.108, 0.015], [8.388, 0.861, 9.839], [9.634, 0.193, 6.347], [0.205, 3.128, 6.628]], "O": [[10.06, 10.025, 2.107], [6.532, 1.968, 10.358], [5.0, 10.368, 3.223], [2.19, 1.179, 3.767], [5.366, 0.322, 8.444], [1.785, 0.034, 1.065], [6.074, 6.761, 2.099], [8.369, 9.751, 5.696], [7.923, 0.765, 7.608], [7.391, 10.136, 10.038], [10.523, 10.634, 4.537], [7.019, 2.706, 6.014], [3.878, 3.207, 0.04], [5.283, 5.38, 9.242], [7.54, 9.449, 1.79], [2.677, 4.896, 9.05], [7.932, 5.576, 4.436], [4.966, 2.777, 8.019], [3.703, 8.835, 1.433], [1.68, 10.475, 9.324], [5.255, 7.426, 5.123], [1.026, 4.996, 6.871], [8.6, 1.118, 0.735], [4.988, 8.956, 7.324], [6.069, 10.863, 5.777], [0.972, 8.689, 0.056], [3.781, 6.059, 0.426], [7.806, 3.251, 3.119], [5.945, 8.28, 0.058], [7.763, 0.436, 3.754], [10.791, 9.608, 6.997], [10.649, 2.012, 2.691], [9.492, 7.617, 1.229], [3.53, 6.373, 7.023], [2.927, 6.192, 4.007], [5.217, 4.623, 3.982], [0.382, 3.45, 8.647], [5.644, 5.193, 6.633], [4.671, 1.789, 5.041], [0.879, 5.001, 10.684], [2.629, 1.799, 9.202], [3.503, 4.097, 5.996], [7.847, 5.027, 8.134], [3.674, 8.698, 9.553], [10.228, 10.941, 9.653], [9.474, 8.257, 9.515], [1.379, 7.498, 8.59], [9.733, 8.144, 4.119], [0.695, 6.855, 4.928], [7.99, 6.963, 6.391], [0.942, 6.709, 2.115], [4.365, 10.893, 10.74], [8.996, 2.778, 9.459], [7.089, 8.222, 8.268], [1.219, 9.235, 3.169], [2.118, 4.333, 2.082], [9.115, 3.917, 0.967], [10.854, 1.289, 7.642], [10.353, 5.132, 3.566], [2.314, 9.102, 6.104], [9.921, 1.985, 5.412], [9.97, 5.524, 9.418], [1.225, 3.67, 4.596], [7.669, 6.607, 10.295], [1.955, 1.918, 6.473], [0.344, 2.277, 10.891], [6.458, 4.475, 0.984], [5.819, 1.813, 2.225], [6.986, 8.68, 3.973], [9.59, 4.35, 5.932], [10.216, 6.738, 7.343]], "Ta": [[2.833, 9.777, 0.116], [8.511, 6.77, 8.394], [10.159, 3.807, 10.476], [0.846, 1.333, 9.325], [4.244, 4.595, 7.925], [2.685, 4.612, 0.267], [4.32, 5.832, 5.184], [0.751, 5.624, 8.569], [2.805, 2.467, 5.001], [0.113, 8.35, 1.7], [6.182, 1.278, 6.957], [1.275, 5.416, 3.45], [8.607, 9.702, 3.564], [5.864, 0.835, 3.792]]}}, "run_times": ["melt and quench on the learned potential PET-MAD-S 1.6, 6 runs (96 to 103 atoms): 3,881 to 7,581 s each on 4 vCPUs (AMD EPYC, Intel Xeon).", "r²SCAN+rVV10 relaxation in VASP, 6 runs (96 to 103 atoms): 261 to 752 s each on 16 vCPUs (AMD EPYC, Intel Xeon).", "r²SCAN response to a field in VASP, 4 runs (96 to 103 atoms): 827 to 2,095 s each on 16 vCPUs (AMD EPYC, Intel Xeon).", "r²SCAN+rVV10 force constants in VASP, 4 runs (96 to 103 atoms): 476 to 887 s each on 16 vCPUs (AMD EPYC, Intel Xeon).", "r²SCAN+rVV10 elastic constants in VASP, 6 runs (96 to 103 atoms): 1,037 to 1,382 s each on 16 vCPUs (AMD EPYC, Intel Xeon).", "HSE06 levels in VASP, 4 runs (96 to 103 atoms): 204 to 336 s each on 16 vCPUs (AMD EPYC, Intel Xeon).", "r²SCAN optical spectrum in VASP, 4 runs (96 to 103 atoms): 518 to 847 s each on 16 vCPUs (AMD EPYC, Intel Xeon)."]}